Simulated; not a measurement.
{"material": "amorphous Fe₆₇Y₁₈B₁₅", "nominal_atomic_percent": {"B": 15.0, "Fe": 67.0, "Y": 18.0}, "how_its_cells_were_made": "The learned potential PET-OMat-S 1.0 cooled 4 melts of about 100 atoms (starting temperature 3000 to 3300 K) at 83 to 91 K/ps, with its pressure corrected to DFT's, to 45% of their starting temperature, and then to 300 K in a few ps. VASP, in r²SCAN at one k-point, with collinear spin from a ferromagnetic start, then relaxed each glass's atoms and volume at 0 K. So fast a quench leaves more disorder than a real glass has, and the composition may really crystallise or unmix.", "cell": "Number 1 of 4. One cell's values scatter about the glass's.", "atoms_in_the_cell": {"B": 15, "Fe": 65, "Y": 17}, "structure": {"method": "A learned potential's quench, relaxed in r²SCAN by VASP.", "cubic_cell_side_angstrom": 11.157, "positions_angstrom": {"B": [[2.2, 2.2, 6.24], [4.5, 2.42, 1.74], [1.81, 4.2, 1.68], [6.06, 10.87, 0.86], [2.09, 4.13, 8.37], [8.87, 1.08, 7.78], [7.21, 7.45, 10.81], [9.99, 1.98, 6.61], [0.48, 1.41, 3.56], [1.99, 7.53, 0.49], [2.72, 2.55, 7.93], [2.69, 5.33, 2.98], [1.1, 4.63, 3.22], [1.06, 3.5, 0.23], [9.88, 5.19, 8.26]], "Fe": [[4.59, 9.37, 8.98], [5.71, 6.98, 9.39], [7.8, 6.7, 5.26], [1.21, 6.39, 1.92], [6.94, 8.87, 9.07], [4.9, 10.66, 4.49], [4.92, 5.88, 0.11], [10.76, 0.18, 10.8], [8.45, 0.34, 3.36], [10.57, 10.68, 4.03], [4.55, 0.35, 2.25], [7.86, 8.76, 6.57], [0.62, 2.9, 7.39], [0.45, 3.5, 4.93], [7.93, 2.1, 6.18], [3.64, 7.87, 10.58], [9.07, 6.65, 0.55], [5.62, 8.75, 0.38], [2.09, 0.6, 7.5], [7.26, 10.95, 7.63], [4.5, 8.76, 3.02], [7.08, 10.93, 5.25], [5.39, 9.75, 6.75], [9.74, 2.09, 4.38], [5.9, 7.4, 6.96], [9.69, 6.8, 6.92], [7.16, 5.34, 10.79], [2.26, 7.61, 3.69], [8.72, 0.89, 9.9], [6.32, 11.09, 9.91], [10.36, 2.5, 11.03], [9.32, 4.75, 10.19], [0.57, 5.32, 7.03], [2.91, 9.54, 7.19], [2.74, 9.2, 1.5], [10.89, 0.81, 8.29], [7.64, 3.0, 10.5], [6.95, 1.95, 8.51], [2.31, 5.39, 11.05], [3.79, 0.85, 9.32], [10.16, 8.71, 5.51], [3.92, 4.38, 1.63], [4.15, 10.5, 0.02], [0.5, 1.13, 5.68], [10.21, 0.94, 1.92], [1.45, 2.14, 9.61], [1.89, 5.58, 4.92], [9.39, 11.05, 6.05], [0.54, 10.09, 6.75], [9.56, 3.02, 8.49], [2.85, 4.09, 6.46], [5.37, 1.57, 0.18], [3.83, 8.26, 5.43], [1.15, 7.76, 6.09], [10.93, 5.0, 0.83], [6.21, 8.48, 4.71], [6.54, 10.15, 2.76], [9.63, 4.13, 6.24], [3.67, 6.87, 1.8], [7.66, 1.18, 1.05], [0.48, 4.35, 9.53], [8.43, 6.88, 9.17], [6.07, 3.75, 1.08], [0.17, 3.03, 2.37], [8.45, 9.02, 3.92]], "Y": [[2.9, 2.72, 3.82], [6.81, 6.89, 2.26], [2.11, 1.24, 1.06], [10.33, 6.22, 4.02], [1.73, 9.97, 9.8], [0.15, 6.95, 9.77], [8.7, 3.82, 2.03], [4.43, 3.67, 9.66], [7.17, 4.77, 7.63], [11.11, 8.87, 1.82], [6.32, 2.24, 3.66], [4.82, 1.54, 6.64], [9.63, 9.49, 8.59], [4.78, 5.66, 4.63], [8.37, 9.65, 0.59], [3.18, 6.61, 7.93], [2.22, 10.47, 4.35]]}}, "density": {"method": "The volume that VASP's r²SCAN gave after the learned potential's quench.", "known_error": "Against 31 measured amorphous metals it was 3% high on average, and its root-mean-square error in a change was 9%.", "g_per_cm3": 6.34}}